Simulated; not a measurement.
{"formula": "CaAsO3", "space_group": "P1", "property": "Bader charges", "method": {"name": "r²SCAN, with Bader's analysis of the density", "program": "our DFT code", "known_error": "In our tests on over 100 crystals, our DFT code's and VASP's mean charges of an element differed by 0.01 e in the median, and by about 0.3 e at most, in perchlorates, where our DFT code's match a calculation with all the electrons."}, "notes": ["Sites are numbered by element in the order of the structure's list, and are given only where an element's atoms differ by 0.05 e or more.", "A Bader charge is not an oxidation state: in a salt it's usually smaller, and in an alloy it also counts how the atoms share the space.", "Our own script averages the atoms' charges, and gives any maximum of the density on a bond between two like atoms of a non-metal or metalloid to those atoms.", "The remaining notes are on the crystal's structure and ground state.", "The gap in r²SCAN is typically 20 to 30% too narrow, by our tests."], "caution": "The crystal's structure or ground state is in some doubt; see the notes after the results.", "values": {"mean_charges_e": {"Ca": 1.65, "As": 2.23, "O": -1.29}, "charges_of_unlike_sites_e": {"As1": 2.76, "As2": 1.69, "O1": -1.31, "O2": -1.27, "O3": -1.32, "O4": -1.26, "O5": -1.31, "O6": -1.28}, "mean_basin_volumes_Å3": {"Ca": 12.5, "As": 11.5, "O": 16.1}}, "structure": {"cell": {"a": 5.247, "b": 5.549, "c": 6.166, "alpha": 97.09, "beta": 109.64, "gamma": 115.69}, "sites": [["Ca", "1a", 0, 0, 0], ["Ca", "1a", 0.0055, 0.5271, 0.501], ["As", "1a", 0.5275, 0.3075, 0.8396], ["As", "1a", 0.5893, 0.8176, 0.3485], ["O", "1a", 0.2029, 0.9842, 0.7242], ["O", "1a", 0.2243, 0.7757, 0.2443], ["O", "1a", 0.4936, 0.5537, 0.715], ["O", "1a", 0.5543, 0.4218, 0.126], ["O", "1a", 0.796, 0.0756, 0.2496], ["O", "1a", 0.8177, 0.2798, 0.797]], "relaxed_in": "r²SCAN", "starting_structure": "a calculated one from the Alexandria database"}, "ground_state": {"method": "r²SCAN", "program": "our DFT code", "energy_above_hull_meV_per_atom": 116, "magnetic_order": "none"}, "notes_on_the_results": {"notes": ["The remaining notes are on the crystal's structure and ground state.", "The crystal lies 116 meV per atom above another structure of this formula, one built by analogy with a form of MgGeO₃, in space group P-1."]}, "run_times": {"this_property": ["Our DFT code, r²SCAN single point with Bader charges (10 atoms, 294 k-points): 10 s on 16 vCPUs (AMD EPYC)."]}}